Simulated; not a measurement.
{"formula": "V2WOs", "space_group": "Fm-3m", "property": "plasma frequency and Fermi velocity", "method": {"name": "r²SCAN", "program": "The DFT code and BoltzTraP2 26.3.1", "known_error": "In our tests on 28 metals, its plasma frequencies missed the measured ones by 13% in the median and were mostly too high, most of all in the magnets Fe and FeSn, at 1.7 and 2.6 times the measured."}, "notes": ["BoltzTraP2 interpolated the bands from 1903 irreducible k-points. The sums over the Fermi surface are at 300 K, without spin–orbit coupling. The plasma frequency is Drude's, unscreened. All electrons are taken to have one mean free path λ, which isn't calculated. Correlations that make electrons heavier are left out."], "values": {"plasma_frequency_eV": 4.43, "rms_fermi_velocity_1e5_m_per_s": 4.56, "resistivity_times_mean_free_path_1e-16_ohm_m2": 12.6}, "structure": {"cell": {"a": 6.062}, "sites": [["V", "8c", 0.25, 0.25, 0.25], ["W", "4a", 0, 0, 0], ["Os", "4b", 0.5, 0.5, 0.5]], "relaxed_in": "r²SCAN", "starting_structure": "a calculated one from the Materials Project"}, "ground_state": {"method": "r²SCAN", "program": "dft", "energy_above_hull_meV_per_atom": 20, "magnetic_order": "none"}, "notes_on_the_results": {"notes": ["On their own k-mesh, these sums have 0.50 states per eV and atom at the Fermi level.", "The remaining notes are on the crystal's structure and ground state.", "Spin–orbit coupling takes the ground state's density of states at the Fermi level from 0.46 to 0.36 per eV per atom."]}, "run_times": {"this_property": ["r²SCAN single point with band energies, 8 runs (4 atoms, 9×9×9 k-mesh): from 2 s (bands at 56 k-points) to 6 s (bands at 752 k-points) on 4 vCPUs (AMD EPYC), summing to 33 s.", "r²SCAN single point with band energies (4 atoms, 9×9×9 k-mesh, bands at 1,903 k-points): 9 s on 16 vCPUs (Intel Xeon).", "BoltzTraP2, band interpolation and Boltzmann transport, 5 runs (4 atoms): from 13 s (5 bands, 56 irreducible k-points) to 68 s (6 bands, 1,903 irreducible k-points) on 4 vCPUs (AMD EPYC), summing to 2.2 min.", "Together these used 13 vCPU-minutes."]}}